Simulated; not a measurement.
{"formula": "LaY6Pd3", "space_group": "Cmc2_1", "property": "electric field gradients and quadrupole couplings", "method": {"name": "r²SCAN", "program": "our DFT code", "known_error": "In our tests on 74 crystals, 83 quadrupole couplings of various elements lay typically 10% from the measured ones, and within 25% four times in five, though small ones can be far off."}, "notes": ["The gradients are for atoms at rest. Vzz is the tensor's principal value of largest size. A coupling is the size of eQVzz/h, for the isotope's tabulated quadrupole moment Q (Stone, IAEA, INDC(NDS)-0833, 2021). A site's number counts its element's sites in the structure's order."], "caution": "Some of these results are doubtful; see the notes after them.", "structure": {"cell": {"a": 11.354, "b": 13.308, "c": 7.335}, "sites": [["La", "4a", 0, 0.1856, 0], ["Y", "4a", 0, 0.2703, 0.4604], ["Y", "4a", 0, 0.4718, 0.1165], ["Y", "8b", 0.1714, 0.0411, 0.6194], ["Y", "8b", 0.2217, 0.311, 0.7706], ["Pd", "4a", 0, 0.0755, 0.3271], ["Pd", "8b", 0.1914, 0.3949, 0.4049]], "relaxed_in": "r²SCAN", "starting_structure": "a calculated one from the Alexandria database"}, "values": {"sites": {"La": {"Vzz_1e21_V_per_m2": -2.99, "asymmetry": 0.55, "Vzz_axis": "at 78° to its shortest bond (to Pd)", "isotope": "139La", "quadrupole_coupling_size_MHz": 14.9, "highest_NQR_line_MHz": 3.09}, "Y1": {"Vzz_1e21_V_per_m2": 5.8, "asymmetry": 0.79}, "Y2": {"Vzz_1e21_V_per_m2": 6.11, "asymmetry": 0.27}, "Y3": {"Vzz_1e21_V_per_m2": 2.5, "asymmetry": 0.57}, "Y4": {"Vzz_1e21_V_per_m2": -6.96, "asymmetry": 0.6}, "Pd1": {"Vzz_1e21_V_per_m2": -17.4, "asymmetry": 0.81, "isotope": "105Pd", "quadrupole_coupling_size_MHz": 277, "highest_NQR_line_MHz": 75.7}, "Pd2": {"Vzz_1e21_V_per_m2": 17.4, "asymmetry": 0.66, "isotope": "105Pd", "quadrupole_coupling_size_MHz": 277, "highest_NQR_line_MHz": 77.6}}}, "ground_state": {"method": "r²SCAN", "program": "our DFT code", "energy_above_hull_meV_per_atom": 53, "magnetic_order": "none"}, "notes_on_the_results": {"notes": ["The gradient at Pd1 and Pd2 is what is left of large parts that cancel. In our repeats of gradients over 0.3 × 10²¹ V/m² that passed our other checks, our DFT code's and VASP's sizes differed by over a quarter at 3 of 36 sites of Pd and 12 of 55 of Pt.", "At Y1, Y2, Y3, Y4, Pd1 and Pd2, a coarser mesh of k-points may change the gradient by up to a quarter, or by 0.04 × 10²¹ V/m² where it is small.", "Where the asymmetry is near 1, Vzz's sign and axis say little."]}, "run_times": {"this_property": ["Our DFT code, r²SCAN single point with electric field gradients, 2 runs (20 atoms): 41 s (180 k-points) and 1.9 min (360 k-points) on 16 vCPUs (Intel Xeon)."]}}